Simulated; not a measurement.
{"formula": "RbCa(NH2)3", "space_group": "C2/c", "property": "infrared spectrum", "method": {"name": "r²SCAN, from the harmonic vibrations at Γ and the Born charges", "program": "dft", "known_error": "In our tests of r²SCAN on 200 measured infrared and Raman lines of 41 crystals, half of the frequencies were within 1.6% and nine in ten within 7%, soft ones worst, but no intensity was compared with a measurement."}, "notes": ["By symmetry, the optical modes are 14Ag + 16Bg, seen in Raman spectra alone; and 16Au + 17Bu, seen in infrared spectra alone.", "Only a few kinds of bond are examined in naming a mode's motion, so it may also stretch others.", "The lines are at their harmonic, transverse frequencies, and a negative one is imaginary. Stability away from Γ wasn't calculated. Intensities are areas, averaged over directions and for a mole of the formula as it's written. A relative one has the largest as 100, and is null where symmetry forbids the line. Brackets give the direction of the field that is absorbed. Only the main shares of the kinetic energy are given.", "Harmonic stretches of bonds to H lie several per cent above the real ones.", "The remaining notes are on the crystal's structure and ground state.", "The gap in r²SCAN is typically 20 to 30% too narrow, by our tests."], "caution": "Some of these results are doubtful; see the notes after them.", "values": {"infrared_active_lines": 33, "strongest_line_cm-1": 237, "its_intensity_km_per_mol": 407, "total_intensity_km_per_mol": 2493, "highest_polar_longitudinal_frequency_cm-1": 3493, "lines": [{"frequency_cm-1": -34, "symmetry": "Bu (⊥ b)", "relative_intensity": 6, "raman_active": false, "kinetic_energy": "Rb 42%, Ca 26%, N 22%"}, {"frequency_cm-1": -16, "symmetry": "Bg", "relative_intensity": null, "raman_active": true, "kinetic_energy": "Rb 68%, N 21%"}, {"frequency_cm-1": 45, "symmetry": "Bg", "relative_intensity": null, "raman_active": true, "kinetic_energy": "Rb 75%, N 18%"}, {"frequency_cm-1": 72, "symmetry": "Ag", "relative_intensity": null, "raman_active": true, "kinetic_energy": "Rb 98%"}, {"frequency_cm-1": 72, "symmetry": "Au (∥ b)", "relative_intensity": 10, "raman_active": false, "kinetic_energy": "Rb 35%, N 29%, Ca 27%"}, {"frequency_cm-1": 74, "symmetry": "Bu (⊥ b)", "relative_intensity": 8, "raman_active": false, "kinetic_energy": "Rb 39%, N 29%, Ca 22%"}, {"frequency_cm-1": 96, "symmetry": "Bg", "relative_intensity": null, "raman_active": true, "kinetic_energy": "Rb 45%, N 42%"}, {"frequency_cm-1": 120, "symmetry": "Bu (⊥ b)", "relative_intensity": 17, "raman_active": false, "kinetic_energy": "Ca 33%, N 32%, H 22%"}, {"frequency_cm-1": 123, "symmetry": "Au (∥ b)", "relative_intensity": 6, "raman_active": false, "kinetic_energy": "Ca 59%, N 22%"}, {"frequency_cm-1": 138, "symmetry": "Bu (⊥ b)", "relative_intensity": 3, "raman_active": false, "kinetic_energy": "N 72%, H 17%", "motion": "shifts NH₂ groups"}, {"frequency_cm-1": 142, "symmetry": "Bg", "relative_intensity": null, "raman_active": true, "kinetic_energy": "N 53%, H 45%", "motion": "shifts NH₂ groups"}, {"frequency_cm-1": 155, "symmetry": "Ag", "relative_intensity": null, "raman_active": true, "kinetic_energy": "N 57%, H 42%", "motion": "shifts NH₂ groups"}, {"frequency_cm-1": 161, "symmetry": "Bg", "relative_intensity": null, "raman_active": true, "kinetic_energy": "N 70%, H 22%", "motion": "shifts NH₂ groups"}, {"frequency_cm-1": 171, "symmetry": "Bu (⊥ b)", "relative_intensity": 6, "raman_active": false, "kinetic_energy": "Ca 45%, N 33%, H 20%"}, {"frequency_cm-1": 200, "symmetry": "Au (∥ b)", "relative_intensity": 5, "raman_active": false, "kinetic_energy": "N 48%, H 32%, Ca 18%", "motion": "shifts NH₂ groups"}, {"frequency_cm-1": 221, "symmetry": "Ag", "relative_intensity": null, "raman_active": true, "kinetic_energy": "N 91%", "motion": "shifts NH₂ groups"}, {"frequency_cm-1": 226, "symmetry": "Bu (⊥ b)", "relative_intensity": 30, "raman_active": false, "kinetic_energy": "N 72%, Ca 24%", "motion": "shifts NH₂ groups"}, {"frequency_cm-1": 228, "symmetry": "Au (∥ b)", "relative_intensity": 0, "raman_active": false, "kinetic_energy": "N 41%, Ca 41%, H 17%"}, {"frequency_cm-1": 237, "symmetry": "Bu (⊥ b)", "relative_intensity": 100, "raman_active": false, "kinetic_energy": "N 55%, Ca 40%", "motion": "shifts NH₂ groups"}, {"frequency_cm-1": 242, "symmetry": "Bg", "relative_intensity": null, "raman_active": true, "kinetic_energy": "N 85%", "motion": "shifts NH₂ groups"}, {"frequency_cm-1": 255, "symmetry": "Au (∥ b)", "relative_intensity": 0, "raman_active": false, "kinetic_energy": "N 56%, Ca 30%", "motion": "shifts NH₂ groups"}, {"frequency_cm-1": 259, "symmetry": "Ag", "relative_intensity": null, "raman_active": true, "kinetic_energy": "N 64%, H 36%", "motion": "shifts NH₂ groups"}, {"frequency_cm-1": 271, "symmetry": "Bg", "relative_intensity": null, "raman_active": true, "kinetic_energy": "H 57%, N 42%", "motion": "turns NH₂ groups"}, {"frequency_cm-1": 278, "symmetry": "Bu (⊥ b)", "relative_intensity": 25, "raman_active": false, "kinetic_energy": "H 84%", "motion": "turns NH₂ groups"}, {"frequency_cm-1": 292, "symmetry": "Au (∥ b)", "relative_intensity": 75, "raman_active": false, "kinetic_energy": "N 37%, Ca 36%, H 27%"}, {"frequency_cm-1": 298, "symmetry": "Bu (⊥ b)", "relative_intensity": 8, "raman_active": false, "kinetic_energy": "N 54%, H 34%", "motion": "shifts NH₂ groups"}, {"frequency_cm-1": 299, "symmetry": "Ag", "relative_intensity": null, "raman_active": true, "kinetic_energy": "N 60%, H 40%", "motion": "shifts NH₂ groups"}, {"frequency_cm-1": 301, "symmetry": "Bg", "relative_intensity": null, "raman_active": true, "kinetic_energy": "N 59%, H 41%", "motion": "shifts NH₂ groups"}, {"frequency_cm-1": 310, "symmetry": "Au (∥ b)", "relative_intensity": 11, "raman_active": false, "kinetic_energy": "H 52%, N 45%", "motion": "turns NH₂ groups"}, {"frequency_cm-1": 329, "symmetry": "Bg", "relative_intensity": null, "raman_active": true, "kinetic_energy": "N 56%, H 44%", "motion": "shifts NH₂ groups"}, {"frequency_cm-1": 342, "symmetry": "Au (∥ b)", "relative_intensity": 0, "raman_active": false, "kinetic_energy": "N 47%, Ca 42%"}, {"frequency_cm-1": 342, "symmetry": "Bu (⊥ b)", "relative_intensity": 98, "raman_active": false, "kinetic_energy": "H 53%, N 26%, Ca 21%", "motion": "turns NH₂ groups"}, {"frequency_cm-1": 364, "symmetry": "Ag", "relative_intensity": null, "raman_active": true, "kinetic_energy": "N 71%, H 29%", "motion": "shifts NH₂ groups"}, {"frequency_cm-1": 374, "symmetry": "Bu (⊥ b)", "relative_intensity": 3, "raman_active": false, "kinetic_energy": "H 80%", "motion": "turns NH₂ groups"}, {"frequency_cm-1": 396, "symmetry": "Ag", "relative_intensity": null, "raman_active": true, "kinetic_energy": "H 89%", "motion": "turns NH₂ groups"}, {"frequency_cm-1": 409, "symmetry": "Bg", "relative_intensity": null, "raman_active": true, "kinetic_energy": "H 89%", "motion": "turns NH₂ groups"}, {"frequency_cm-1": 413, "symmetry": "Au (∥ b)", "relative_intensity": 16, "raman_active": false, "kinetic_energy": "H 95%", "motion": "turns NH₂ groups"}, {"frequency_cm-1": 429, "symmetry": "Bu (⊥ b)", "relative_intensity": 4, "raman_active": false, "kinetic_energy": "H 87%", "motion": "turns NH₂ groups"}, {"frequency_cm-1": 443, "symmetry": "Au (∥ b)", "relative_intensity": 9, "raman_active": false, "kinetic_energy": "H 79%, Ca 16%", "motion": "turns NH₂ groups"}, {"frequency_cm-1": 450, "symmetry": "Ag", "relative_intensity": null, "raman_active": true, "kinetic_energy": "H 91%", "motion": "turns NH₂ groups"}, {"frequency_cm-1": 493, "symmetry": "Bg", "relative_intensity": null, "raman_active": true, "kinetic_energy": "H 90%", "motion": "turns NH₂ groups"}, {"frequency_cm-1": 512, "symmetry": "Bu (⊥ b)", "relative_intensity": 98, "raman_active": false, "kinetic_energy": "H 95%", "motion": "turns NH₂ groups"}, {"frequency_cm-1": 517, "symmetry": "Ag", "relative_intensity": null, "raman_active": true, "kinetic_energy": "H 96%", "motion": "turns NH₂ groups"}, {"frequency_cm-1": 543, "symmetry": "Bg", "relative_intensity": null, "raman_active": true, "kinetic_energy": "H 93%", "motion": "turns NH₂ groups"}, {"frequency_cm-1": 566, "symmetry": "Au (∥ b)", "relative_intensity": 2, "raman_active": false, "kinetic_energy": "H 87%", "motion": "turns NH₂ groups"}, {"frequency_cm-1": 1529, "symmetry": "Ag", "relative_intensity": null, "raman_active": true, "kinetic_energy": "H 92%", "motion": "bends NH₂ groups"}, {"frequency_cm-1": 1535, "symmetry": "Au (∥ b)", "relative_intensity": 11, "raman_active": false, "kinetic_energy": "H 92%", "motion": "bends NH₂ groups"}, {"frequency_cm-1": 1543, "symmetry": "Bg", "relative_intensity": null, "raman_active": true, "kinetic_energy": "H 92%", "motion": "bends NH₂ groups"}, {"frequency_cm-1": 1547, "symmetry": "Bu (⊥ b)", "relative_intensity": 20, "raman_active": false, "kinetic_energy": "H 93%", "motion": "bends NH₂ groups"}, {"frequency_cm-1": 1562, "symmetry": "Ag", "relative_intensity": null, "raman_active": true, "kinetic_energy": "H 93%", "motion": "bends NH₂ groups"}, {"frequency_cm-1": 1568, "symmetry": "Au (∥ b)", "relative_intensity": 4, "raman_active": false, "kinetic_energy": "H 92%", "motion": "bends NH₂ groups"}, {"frequency_cm-1": 3401, "symmetry": "Bu (⊥ b)", "relative_intensity": 6, "raman_active": false, "kinetic_energy": "H 95%", "motion": "stretches N–H symmetrically"}, {"frequency_cm-1": 3402, "symmetry": "Bg", "relative_intensity": null, "raman_active": true, "kinetic_energy": "H 95%", "motion": "stretches N–H symmetrically"}, {"frequency_cm-1": 3403, "symmetry": "Au (∥ b)", "relative_intensity": 3, "raman_active": false, "kinetic_energy": "H 95%", "motion": "stretches N–H symmetrically"}, {"frequency_cm-1": 3405, "symmetry": "Ag", "relative_intensity": null, "raman_active": true, "kinetic_energy": "H 95%", "motion": "stretches N–H symmetrically"}, {"frequency_cm-1": 3416, "symmetry": "Ag", "relative_intensity": null, "raman_active": true, "kinetic_energy": "H 96%", "motion": "stretches N–H symmetrically"}, {"frequency_cm-1": 3417, "symmetry": "Au (∥ b)", "relative_intensity": 18, "raman_active": false, "kinetic_energy": "H 96%", "motion": "stretches N–H symmetrically"}, {"frequency_cm-1": 3474, "symmetry": "Bu (⊥ b)", "relative_intensity": 0, "raman_active": false, "kinetic_energy": "H 92%", "motion": "stretches N–H antisymmetrically"}, {"frequency_cm-1": 3476, "symmetry": "Au (∥ b)", "relative_intensity": 1, "raman_active": false, "kinetic_energy": "H 92%", "motion": "stretches N–H antisymmetrically"}, {"frequency_cm-1": 3477, "symmetry": "Bg", "relative_intensity": null, "raman_active": true, "kinetic_energy": "H 92%", "motion": "stretches N–H antisymmetrically"}, {"frequency_cm-1": 3478, "symmetry": "Ag", "relative_intensity": null, "raman_active": true, "kinetic_energy": "H 92%", "motion": "stretches N–H antisymmetrically"}, {"frequency_cm-1": 3492, "symmetry": "Bu (⊥ b)", "relative_intensity": 9, "raman_active": false, "kinetic_energy": "H 92%", "motion": "stretches N–H antisymmetrically"}, {"frequency_cm-1": 3493, "symmetry": "Bg", "relative_intensity": null, "raman_active": true, "kinetic_energy": "H 92%", "motion": "stretches N–H antisymmetrically"}]}, "structure": {"cell": {"a": 7.096, "b": 11.754, "c": 6.621, "beta": 110.56}, "sites": [["Rb", "4e", 0, 0.2891, 0.25], ["Ca", "4a", 0, 0, 0], ["N", "4e", 0, 0.8399, 0.25], ["N", "8f", 0.2489, 0.0741, 0.3434], ["H", "8f", 0.1156, 0.2146, 0.8237], ["H", "8f", 0.1634, 0.367, 0.6948], ["H", "8f", 0.1519, 0.4916, 0.6017]], "relaxed_in": "r²SCAN", "starting_structure": "a measured one from the Crystallography Open Database"}, "ground_state": {"method": "r²SCAN", "program": "dft", "energy_above_hull_meV_per_atom": 0, "magnetic_order": "none"}, "notes_on_the_results": {"notes": ["The second strongest line, at 512 cm⁻¹, is 98% as strong as the strongest, so a small error could make them change places.", "The Born charges, as means over directions and each element's atoms, are 1.18 for Rb, 2.15 for Ca, −1.28 for N and 0.08 for H. A line's dipole needn't follow from the mean Born charges, since their principal values run from −1.78 to −0.78 for N and from −0.30 to 0.32 for H.", "The lowest vibration at Γ, at 34i cm⁻¹, is too near zero to tell whether the crystal would distort."]}, "run_times": {"this_property": ["r²SCAN DFPT Γ-point phonons, permittivity and Born charges with their ground state (22 atoms, 4×4×4 k-mesh, further k-points of its own for the field's response): 26 s on 16 vCPUs (AMD EPYC)."]}}